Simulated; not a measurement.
{"material": "K(110) on Mo-ended Mo₃Si(001) (A15 structure)", "family": "metal films on silicides and a germanide", "design": {"metal": "K(110)", "substrate": "Mo3Si(001):Mo"}, "interface": "K(110) on Mo-ended Mo₃Si(001) (A15 structure)", "metal_structure": "bcc", "model": "A clean film on a clean face, at 0 K. It is strained to a common cell with at least six of its atoms to a layer, and never to a smaller one or a multiple of that, even where the two lattices match, so it usually meets the face at many different sites. The work of adhesion is the work to part them, or twice the metal's surface energy if that is less. The contact angle follows from it by the Young–Dupré equation.", "method": "r²SCAN+rVV10 with PAW at 450 eV, in the DFT code. The learned potential PET-MAD searched for the face's reconstruction and the film's placing, and DFT relaxed the lowest that it found, with the ceramic's lower half held and the film's outer layers rigid. There is no dipole correction. Each material's crystal and surface energy, and an insulator's band edges, were calculated once beforehand, and aren't among this design's timed runs.", "check_against_measurements": {"summary": "No measurement of wetting was found for these crystals, so the values are unchecked. On insulating oxides and halides, the same method's changes were 0.73 J/m² off, against 0.84 for predicting none.", "properties": {}}, "warnings": ["This face's ending names its highest atoms, or an ionic crystal's highest cation, which needn't make up its whole outer plane."], "caution": "Some of these results are doubtful; see the notes after them.", "work_of_adhesion_J_per_m2": 0.26, "work_to_part_J_per_m2": 1.02, "work_to_part_before_sides_relax_J_per_m2": 1.11, "work_to_part_by_PET_MAD_J_per_m2": 0.78, "given_back_as_sides_relax_J_per_m2": {"film": 0.08, "ceramic": 0.0}, "contact_angle_degrees": 0, "metal_surface_energy_J_per_m2": 0.13, "ceramic_surface_energy_mean_of_both_faces_J_per_m2": 3.13, "first_layer_above_highest_ceramic_atom_angstrom": 2.35, "first_layer_to_nearest_ceramic_atom": {"K–Mo": {"least_angstrom": 3.43, "mean_angstrom": 3.51, "film_atoms": 6, "film_atoms_near_the_least": 6, "near_means_within_angstrom": 0.35}, "K–Si": {"least_angstrom": 3.95, "mean_angstrom": 4.17, "film_atoms": 6, "film_atoms_near_the_least": 4, "near_means_within_angstrom": 0.35}}, "in_the_top_angstrom_of_a_cell_of_the_bare_face": "1 Mo and 1 Si", "area_angstrom2": 118.8, "film_principal_strains": [0.0616, -0.0617], "angle_as_laid_between_film_shortest_in_plane_bond_and_face_shortest_repeat_degrees": 0.0, "k_mesh": [5, 1, 1], "crystals": ["Mo₃Si is indexed in Pm-3n, with a = 4.874 Å, as DFT relaxed it. It started from the Crystallography Open Database's entry 1539541, which PET-MAD relaxed first."], "structure_relaxed_by_PET_MAD": {"cell_angstrom": [[4.874, 0.0, 0.0], [0.0, 24.37, 0.0], [0.0, 0.0, 33.318]], "elements": ["Mo", "Mo", "Mo", "Mo", "Mo", "Mo", "Mo", "Mo", "Mo", "Mo", "Si", "Si", "Si", "Si", "Si", "Mo", "Mo", "Mo", "Mo", "Mo", "Mo", "Mo", "Mo", "Mo", "Mo", "Mo", "Mo", "Mo", "Mo", "Mo", "Si", "Si", "Si", "Si", "Si", "Mo", "Mo", "Mo", "Mo", "Mo", "Mo", "Mo", "Mo", "Mo", "Mo", "Mo", "Mo", "Mo", "Mo", "Mo", "Si", "Si", "Si", "Si", "Si", "Mo", "Mo", "Mo", "Mo", "Mo", "Mo", "Mo", "Mo", "Mo", "Mo", "Mo", "Mo", "Mo", "Mo", "Mo", "Si", "Si", "Si", "Si", "Si", "Mo", "Mo", "Mo", "Mo", "Mo", "K", "K", "K", "K", "K", "K", "K", "K", "K", "K", "K", "K", "K", "K", "K", "K", "K", "K", "K", "K", "K", "K", "K", "K"], "positions_angstrom": [[1.236, 24.369, 5.65], [1.236, 4.873, 5.65], [1.236, 9.747, 5.65], [1.236, 14.621, 5.65], [1.236, 19.495, 5.65], [3.637, 0.001, 5.65], [3.637, 4.875, 5.65], [3.637, 9.749, 5.65], [3.637, 14.623, 5.65], [3.637, 19.497, 5.65], [2.436, 2.437, 5.5], [2.436, 7.311, 5.5], [2.436, 12.185, 5.5], [2.436, 17.059, 5.5], [2.436, 21.933, 5.5], [4.874, 2.437, 6.526], [4.874, 7.311, 6.526], [4.874, 12.185, 6.526], [4.874, 17.059, 6.526], [4.874, 21.934, 6.526], [2.437, 3.648, 7.917], [2.437, 8.522, 7.917], [2.437, 13.396, 7.917], [2.437, 18.27, 7.917], [2.437, 23.144, 7.917], [2.437, 1.226, 7.917], [2.437, 6.1, 7.917], [2.437, 10.974, 7.917], [2.437, 15.848, 7.917], [2.437, 20.722, 7.917], [4.874, -0.0, 7.918], [4.874, 4.874, 7.918], [4.874, 9.748, 7.918], [4.874, 14.622, 7.918], [4.874, 19.496, 7.918], [0.0, 2.437, 9.074], [0.0, 7.311, 9.074], [0.0, 12.185, 9.074], [0.0, 17.059, 9.074], [0.0, 21.933, 9.074], [1.217, 0.0, 10.359], [1.218, 4.872, 10.345], [1.219, 9.749, 10.344], [1.219, 14.622, 10.345], [1.219, 19.498, 10.345], [3.655, 0.0, 10.358], [3.652, 4.872, 10.344], [3.652, 9.749, 10.343], [3.653, 14.622, 10.343], [3.654, 19.498, 10.344], [2.437, 2.441, 10.366], [2.436, 7.32, 10.35], [2.437, 12.188, 10.349], [2.437, 17.056, 10.351], [2.438, 21.934, 10.364], [4.874, 2.437, 11.579], [4.874, 7.316, 11.569], [4.874, 12.185, 11.57], [4.875, 17.052, 11.57], [4.876, 21.93, 11.576], [2.433, 3.662, 12.766], [2.434, 8.535, 12.75], [2.435, 13.405, 12.729], [2.435, 18.275, 12.71], [2.436, 23.156, 12.751], [2.437, 1.208, 12.759], [2.436, 6.088, 12.71], [2.437, 10.96, 12.726], [2.438, 15.829, 12.75], [2.439, 20.701, 12.765], [4.873, -0.0, 12.926], [4.87, 4.901, 12.886], [4.872, 9.763, 12.871], [4.872, 14.613, 12.872], [4.872, 19.472, 12.88], [-0.003, 2.479, 13.889], [-0.006, 7.353, 13.877], [0.004, 12.186, 13.879], [0.001, 17.019, 13.879], [0.008, 21.885, 13.884], [2.473, 22.652, 16.367], [7.299, 18.799, 16.059], [7.311, 14.442, 16.041], [2.432, 9.936, 16.019], [7.275, 5.59, 16.055], [7.311, 26.221, 16.46], [5.213, 24.336, 20.268], [7.402, 20.4, 20.45], [4.862, 16.524, 19.973], [4.868, 12.141, 19.968], [7.139, 8.169, 20.32], [4.506, 4.201, 20.127], [3.882, 22.502, 24.069], [5.507, 18.44, 24.069], [7.131, 14.378, 24.069], [3.882, 10.316, 24.069], [5.507, 6.255, 24.069], [7.131, 26.563, 24.069], [5.507, 24.532, 27.818], [7.131, 20.471, 27.818], [3.882, 16.409, 27.818], [5.507, 12.347, 27.818], [7.131, 8.286, 27.818], [3.882, 4.224, 27.818]]}, "structure_relaxed_by_DFT": {"cell_angstrom": [[4.874, 0.0, 0.0], [0.0, 24.37, 0.0], [0.0, 0.0, 33.318]], "elements": ["Mo", "Mo", "Mo", "Mo", "Mo", "Mo", "Mo", "Mo", "Mo", "Mo", "Si", "Si", "Si", "Si", "Si", "Mo", "Mo", "Mo", "Mo", "Mo", "Mo", "Mo", "Mo", "Mo", "Mo", "Mo", "Mo", "Mo", "Mo", "Mo", "Si", "Si", "Si", "Si", "Si", "Mo", "Mo", "Mo", "Mo", "Mo", "Mo", "Mo", "Mo", "Mo", "Mo", "Mo", "Mo", "Mo", "Mo", "Mo", "Si", "Si", "Si", "Si", "Si", "Mo", "Mo", "Mo", "Mo", "Mo", "Mo", "Mo", "Mo", "Mo", "Mo", "Mo", "Mo", "Mo", "Mo", "Mo", "Si", "Si", "Si", "Si", "Si", "Mo", "Mo", "Mo", "Mo", "Mo", "K", "K", "K", "K", "K", "K", "K", "K", "K", "K", "K", "K", "K", "K", "K", "K", "K", "K", "K", "K", "K", "K", "K", "K"], "positions_angstrom": [[1.236, 24.369, 5.65], [1.236, 4.873, 5.65], [1.236, 9.747, 5.65], [1.236, 14.621, 5.65], [1.236, 19.495, 5.65], [3.637, 0.001, 5.65], [3.637, 4.875, 5.65], [3.637, 9.749, 5.65], [3.637, 14.623, 5.65], [3.637, 19.497, 5.65], [2.436, 2.437, 5.5], [2.436, 7.311, 5.5], [2.436, 12.185, 5.5], [2.436, 17.059, 5.5], [2.436, 21.933, 5.5], [4.874, 2.437, 6.526], [4.874, 7.311, 6.526], [4.874, 12.185, 6.526], [4.874, 17.059, 6.526], [4.874, 21.934, 6.526], [2.437, 3.648, 7.917], [2.437, 8.522, 7.917], [2.437, 13.396, 7.917], [2.437, 18.27, 7.917], [2.437, 23.144, 7.917], [2.437, 1.226, 7.917], [2.437, 6.1, 7.917], [2.437, 10.974, 7.917], [2.437, 15.848, 7.917], [2.437, 20.722, 7.917], [4.874, -0.0, 7.918], [4.874, 4.874, 7.918], [4.874, 9.748, 7.918], [4.874, 14.622, 7.918], [4.874, 19.496, 7.918], [0.0, 2.437, 9.074], [0.0, 7.311, 9.074], [0.0, 12.185, 9.074], [0.0, 17.059, 9.074], [0.0, 21.933, 9.074], [1.213, 0.0, 10.368], [1.212, 4.872, 10.362], [1.212, 9.749, 10.36], [1.213, 14.621, 10.359], [1.213, 19.497, 10.36], [3.662, 0.001, 10.368], [3.661, 4.872, 10.362], [3.66, 9.748, 10.36], [3.66, 14.621, 10.359], [3.662, 19.497, 10.36], [2.437, 2.438, 10.341], [2.436, 7.316, 10.331], [2.437, 12.185, 10.328], [2.437, 17.055, 10.329], [2.438, 21.93, 10.337], [4.873, 2.438, 11.548], [4.872, 7.314, 11.544], [4.874, 12.186, 11.544], [4.873, 17.056, 11.544], [4.877, 21.932, 11.544], [2.435, 3.666, 12.746], [2.434, 8.537, 12.736], [2.436, 13.408, 12.716], [2.436, 18.282, 12.702], [2.439, 23.163, 12.73], [2.436, 1.208, 12.744], [2.436, 6.086, 12.702], [2.436, 10.962, 12.714], [2.436, 15.832, 12.727], [2.44, 20.704, 12.742], [4.874, -0.004, 12.95], [4.872, 4.9, 12.942], [4.873, 9.767, 12.919], [4.874, 14.607, 12.918], [4.874, 19.465, 12.937], [-0.01, 2.464, 13.838], [-0.009, 7.36, 13.834], [0.003, 12.191, 13.842], [-0.01, 17.01, 13.838], [0.023, 21.892, 13.83], [2.549, 22.754, 16.336], [7.243, 18.903, 16.083], [7.304, 14.494, 16.087], [2.495, 9.932, 16.072], [7.236, 5.586, 16.096], [7.277, 26.267, 16.465], [5.241, 24.34, 20.208], [7.41, 20.393, 20.33], [4.745, 16.494, 19.839], [4.944, 12.15, 19.873], [7.089, 8.134, 20.208], [4.431, 4.169, 20.111], [3.89, 22.502, 24.079], [5.515, 18.44, 24.079], [7.14, 14.378, 24.079], [3.89, 10.316, 24.079], [5.515, 6.254, 24.079], [7.14, 26.563, 24.079], [5.515, 24.532, 27.828], [7.14, 20.471, 27.828], [3.89, 16.409, 27.828], [5.515, 12.347, 27.828], [7.14, 8.285, 27.828], [3.89, 4.224, 27.828]]}, "work_of_adhesion_is_capped": "The calculated work to part is larger than the metal's own work of cohesion, so the work of adhesion is the latter. The work to part is the interface's, and a margin of under about 0.1 J/m² doesn't settle which would break first.", "notes_on_the_results": {"warnings": ["The first layer's atoms have moved sideways against one another by 1.3 Å in rms, so that layer has turned or rearranged under the rest of the film, and the results are for that structure. In PET-MAD this placing takes 0.78 J/m² to part, against a median of 0.75 for all 16."]}, "run_times": ["search of a film's placings with PET-MAD (104 atoms): 106 s on 16 vCPUs (AMD EPYC).", "r²SCAN+rVV10 relaxation of a slab, 5 runs (24 to 104 atoms): 42 to 289 s each on 16 vCPUs (AMD EPYC, Intel Xeon)."]}